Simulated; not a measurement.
{"formula": "Ti4SbAsN2", "space_group": "P-6m2", "property": "Mössbauer parameters", "of": {"nucleus": "121Sb"}, "method": {"name": "r²SCAN", "program": "dft", "known_error": "In our tests its isomer shifts missed 16 measured ones by 0.5 mm/s on average, and its quadrupole couplings missed 83 measured ones of various elements, three of them Sb's, by 10% in the median."}, "notes": ["The parameters are for atoms at rest. Velocities are for the γ ray of 37.13 keV. The coupling is eQVzz, for the ground level's tabulated quadrupole moment Q of −543 mb (Stone, IAEA, INDC(NDS)-0833, 2021).", "The isomer shift is against InSb, from the density at the nucleus by a straight line that is fitted to the measured shifts of 16 sites. In our tests that line put InSb itself at +0.47 mm/s, and not at zero. How well it ranks similar crystals hasn't been tested.", "Spin–orbit coupling is left out, which can move the gradients at and beside Sb. In our tests it moved some heavy elements' by next to nothing, and Bi's in Bi₂Se₃ by over half."], "structure": {"cell": {"a": 3.222, "c": 12.157}, "sites": [["Ti", "2g", 0, 0, 0.3492], ["Ti", "2h", "1/3", "2/3", 0.1781], ["Sb", "1a", 0, 0, 0], ["As", "1d", "1/3", "2/3", 0.5], ["N", "2i", "2/3", "1/3", 0.2621]], "relaxed_in": "r²SCAN", "starting_structure": "a calculated one from the Open Quantum Materials Database"}, "values": {"sites": {"Sb": {"isomer_shift_mm_per_s": 0.26, "quadrupole_coupling_mm_per_s": 8.99, "Vzz_1e21_V_per_m2": -20.5, "asymmetry": 0, "Vzz_axis": "along c"}}}, "ground_state": {"method": "r²SCAN", "program": "dft", "energy_above_hull_meV_per_atom": 114, "magnetic_order": "none"}, "notes_on_the_results": {"notes": ["By Löwdin's projections, Sb's valence shell holds 1.62 s and 3.66 p electrons, of which the p orbital along the axis of Vzz holds 1.38 electrons, and the two across it 1.14 each on average. These counts move charge from anions to cations, so they compare only between sites with like neighbours, and to about 0.03 electron. In our tests such counts followed large changes of a gradient, but not always those of about 10%. In a few test crystals an s electron was worth about −19 mm/s of shift, and a p electron +1."]}, "run_times": {"this_property": ["r²SCAN single point with electric field gradients (8 atoms, 4,375 k-points): 22 s on 16 vCPUs (AMD EPYC).", "r²SCAN single point with electric field gradients (8 atoms, 2,400 k-points): 41 s on 4 vCPUs (AMD EPYC).", "r²SCAN single point (8 atoms, 900 k-points): 25 s on 4 vCPUs (AMD EPYC).", "Together these used 10 vCPU-minutes."]}}